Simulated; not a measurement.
{"formula": "Rb2AgTaS4", "space_group": "Fddd", "property": "dielectric response", "method": {"name": "r²SCAN perturbation theory for the field, and r²SCAN+rVV10 finite displacements for the vibrations, at 0 K", "program": "dft", "known_error": "In our tests against measurements, in r²SCAN, electronic permittivities under 5, in transition metals' compounds, were typically 10% off (4 crystals), and static ones under 20 were 4% off (85, mostly measured at room temperature)."}, "notes": ["The indices and the reflectance, at normal incidence, hold well below the gap and above the vibrations, and the polarisability is by Clausius and Mossotti's relation. A single permittivity is a mean over directions, and the single index and the reflectance follow from the mean electronic permittivity. The principal indices are listed lowest first, and the birefringence is their spread.", "Tensors have x along a and y in the plane of a and b, and a Born tensor is that of the atom at its site's listed position, with a row for each direction of the field.", "The listed frequencies are harmonic, at Γ and transverse, with each degenerate set given once. Stability away from Γ wasn't calculated.", "The values leave out spin–orbit coupling.", "The remaining notes are on the crystal's structure and ground state.", "r²SCAN+rVV10 puts Cu's and Ag's filled d levels too high, so such a compound's gap is typically 0.6 to 1.1 eV too narrow, and can close."], "caution": "Some of these results are doubtful; see the notes after them.", "values": {"static_permittivity": 6.46, "electronic_permittivity": 3.86, "ionic_permittivity": 2.6, "refractive_index": 1.96, "principal_refractive_indices": [1.854, 1.898, 2.127], "birefringence": 0.273, "reflectance_below_the_gap": 0.106, "electronic_polarisability_Å3_per_formula_unit": 27.0, "static_permittivity_tensor": [[7.66, 0, 0], [0, 6.32, 0], [0, 0, 5.39]], "electronic_permittivity_tensor": [[4.52, 0, 0], [0, 3.6, 0], [0, 0, 3.44]], "born_charges_e": [{"site": "Rb", "mean": 1.26, "tensor": [[1.16, 0.01, 0], [0.07, 1.32, 0], [0, 0, 1.28]]}, {"site": "Ag", "mean": 0.4, "tensor": [[0.3, 0, 0], [0, 0.45, 0], [0, 0, 0.47]]}, {"site": "Ta", "mean": 2.36, "tensor": [[3.58, 0, 0], [0, 1.97, 0], [0, 0, 1.55]]}, {"site": "S", "mean": -1.32, "tensor": [[-1.55, 0.77, -0.64], [0.38, -1.27, 0.65], [-0.26, 0.56, -1.14]]}], "infrared_active_frequencies_cm-1": [46, 48, 51, 65, 74, 83, 84, 87, 139, 152, 155, 198, 202, 244, 397, 403, 409], "permittivity_that_each_adds": [0.49, 0.24, 0.02, 0.04, 0.23, 0.02, 0.5, 0.47, 0.02, 0.01, 0.01, 0.04, 0.03, 0.1, 0.18, 0.11, 0.08], "other_optical_frequencies_cm-1": [10, 26, 28, 40, 43, 67, 69, 78, 79, 86, 87, 91, 91, 141, 151, 159, 174, 176, 201, 203, 244, 251, 252, 405, 413, 425, 428, 430], "highest_polar_longitudinal_frequency_cm-1": 423}, "structure": {"origin_choice": 2, "cell": {"a": 5.923, "b": 13.451, "c": 23.282}, "sites": [["Rb", "16g", 0.125, 0.125, 0.4443], ["Ag", "8a", 0.125, 0.125, 0.125], ["Ta", "8b", 0.125, 0.125, 0.625], ["S", "32h", 0.09, 0.274, 0.9322]], "relaxed_in": "r²SCAN+rVV10", "starting_structure": "a measured one from the Crystallography Open Database"}, "ground_state": {"method": "r²SCAN+rVV10", "program": "dft", "energy_above_hull_meV_per_atom": 0, "magnetic_order": "none"}, "notes_on_the_results": {"notes": ["Of the 2.60 that the ions add to the mean permittivity, 0.50 comes from the vibration at 84 cm⁻¹ (kinetic energy 59% Rb, 30% Ta and 11% S), 0.49 from that at 46 cm⁻¹ (82% Rb) and 0.47 from that at 87 cm⁻¹ (73% Rb and 17% Ta). The polar vibrations' mean frequency, weighted by what each adds and taken over inverse squares, is 69 cm⁻¹.", "The lowest optical vibration's kinetic energy is 76% Rb and 22% S, and the highest one's 100% S.", "The lowest frequency is too near zero to tell whether the crystal would distort, since for such a vibration a real one under 20 cm⁻¹ can't be told from an imaginary one.", "The structure's symmetry forbids piezoelectricity."]}, "run_times": {"this_property": ["r²SCAN+rVV10 finite-difference Γ-point phonons with their ground state (16 atoms, 40 k-points): 1.8 min on 16 vCPUs (AMD EPYC).", "r²SCAN DFPT permittivity and Born charges with their ground state (16 atoms, 40 k-points, further k-points of its own for the field's response): 22 s on 16 vCPUs (AMD EPYC).", "Together these used 34 vCPU-minutes."]}}